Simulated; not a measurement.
{"formula": "Sc8RhGa2", "space_group": "C2/m", "property": "Bader charges", "method": {"name": "r²SCAN, with Bader's analysis of the density", "program": "our DFT code", "known_error": "In our tests on over 100 crystals, our DFT code's and VASP's mean charges of an element differed by 0.01 e in the median, and by about 0.3 e at most, in perchlorates, where our DFT code's match a calculation with all the electrons."}, "notes": ["Sites are numbered by element in the order of the structure's list, and are given only where an element's atoms differ by 0.05 e or more.", "A Bader charge is not an oxidation state: in a salt it's usually smaller, and in an alloy it also counts how the atoms share the space.", "Our own script averages the atoms' charges, and gives any maximum of the density on a bond between two like atoms of a non-metal or metalloid to those atoms.", "Electrons between the atoms, as in an electride, count as an atom's unless the density has a maximum there.", "The remaining notes are on the crystal's structure and ground state.", "r²SCAN can give a metal moments that are too large, or that the real one lacks, and can choose the wrong order."], "values": {"mean_charges_e": {"Sc": 1.16, "Rh": -3.74, "Ga": -2.78}, "charges_of_unlike_sites_e": {"Sc1": 1.07, "Sc2": 1.24, "Sc3": 1.12, "Sc4": 1.21}, "mean_basin_volumes_Å3": {"Sc": 14.8, "Rh": 40.9, "Ga": 36.5}}, "structure": {"cell": {"a": 16.1, "b": 4.732, "c": 6.692, "beta": 114.56}, "sites": [["Sc", "4i", 0.0941, 0, 0.4333], ["Sc", "4i", 0.1619, 0, 0.9478], ["Sc", "4i", 0.3039, 0, 0.7133], ["Sc", "4i", 0.4808, 0, 0.2109], ["Rh", "2a", 0, 0, 0], ["Ga", "4i", 0.3271, 0, 0.3235]], "relaxed_in": "r²SCAN", "starting_structure": "a calculated one from the Alexandria database"}, "ground_state": {"method": "r²SCAN", "program": "our DFT code", "energy_above_hull_meV_per_atom": 68, "magnetic_order": "antiferromagnetic"}, "run_times": {"this_property": ["Our DFT code, r²SCAN single point with Bader charges (22 atoms, 192 k-points, spin-polarised): 1.9 min on 16 vCPUs (AMD EPYC)."]}}